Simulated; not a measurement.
{"formula": "Cu3Al", "space_group": "P6_3/mmc", "property": "optical response and colour of a metal", "method": {"name": "r²SCAN", "program": "dft", "known_error": "In our tests on 21 metals, its reflectance near 633 nm missed the measured one by 4 percentage points in the median, but by 19 to 28 in copper, TiN and AuAl₂, and in an earlier test by 38 in VN."}, "notes": ["The spectrum is that of independent particles, without local fields or spin–orbit coupling. The free electrons' damping isn't calculated, but taken as 0.1 eV. The transitions between bands are smeared by 0.1 eV, and their lifetimes, which would smooth peaks and dips, are left out.", "A reflectance is a flat surface's at normal incidence, and the colour is that of its mirror reflection in daylight. They and ε are means over polarisations. The film is free-standing and has that mean ε, and the sunlight is AM1.5G. The sphere is far smaller than the wavelength, and a value for a range is a mean over photon energy. The dip is the lowest clear local minimum from 390 to 750 nm, and its place is only rough.", "r²SCAN puts the filled d bands of Cu too high, so any transitions from them begin too low, in a true metal by some tenths of an eV.", "The lowest plasmon is taken as the first energy at which ε₁ rises through zero with an ε₂ under 2, or under 5 if that zero is sharp. The strongest peak of energy loss can lie far higher. Over 8 eV ε₁ often grazes zero, so the plasmon can be many eV wide, and another zero could have counted. Its energy hasn't been tested against measurement."], "values": {"unscreened_plasma_energy_of_free_electrons_eV": 8.23, "least_unscreened_plasma_energy_over_polarisations_eV": 7.68, "polarisation_of_plasmon_and_onset": "along c", "lowest_plasmon_eV": 13.83, "interband_onset_eV": null, "reflectance_percent": {"450 nm": 37, "550 nm": 64, "633 nm": 84, "650 nm": 86}, "permittivity_at_633_nm": {"ε1": -13, "ε2": 4.5}, "dip_in_reflectance": {"wavelength_nm": 430, "reflectance_percent": 32}, "interband_ε2": {"0.5 eV": 23, "0.75 eV": 25, "1 eV": 28, "1.25 eV": 14, "1.5 eV": 7.1, "2 eV": 3.7, "3 eV": 7.9, "5 eV": 6.8}, "plasmonic_quality_−ε1/ε2_at_633_nm": 2.8, "colour_CIELAB": {"L*": 85, "a*": 5, "b*": 26, "C*": 27}, "sunlight_absorbed_by_an_opaque_piece_percent": 23, "daylight_through_a_10_nm_film_percent": 51, "width_of_hyperbolic_range_eV": 0.0, "absorption_of_a_small_sphere_in_water_um2_per_um3": {"400 to 700 nm": 28, "700 to 1350 nm": 1.3}, "mean_interband_ε2_from_800_to_2500_nm": 20}, "structure": {"cell": {"a": 5.158, "c": 4.187}, "sites": [["Cu", "6h", 0.8344, 0.6688, 0.25], ["Al", "2c", "1/3", "2/3", 0.25]], "relaxed_in": "r²SCAN", "starting_structure": "a calculated one from the Materials Project"}, "ground_state": {"method": "r²SCAN", "program": "dft", "energy_above_hull_meV_per_atom": 0, "magnetic_order": "none"}, "notes_on_the_results": {"notes": ["The DFT code found the electrons' ground state again for the spectrum, with its own PAW datasets, at the structure that an earlier build had relaxed. The spectrum's ε₁ includes, at each photon energy, the part from the empty bands above those that are summed, and from the atoms' cores where their datasets allow that.", "The free electrons' plasma energy is 8.23 eV (7.7 across c and 9.2 along c). The plasmon is given for light polarised along c, where the crystal conducts best. That polarisation's ε₁ first rises through zero at 3.04 eV, but with an ε₂ of 8.9 that is too damped to count as a plasmon. The lowest zero that is sharp, or has little loss, is the plasmon at 13.83 eV.", "Up to 8 eV, the mean ε₂ of the transitions between bands has local peaks of 29 at 0.9 eV and 14 at 3.4 eV. For light polarised along c, the ε₂ of the transitions between bands is already over 1 at 0.3 eV, the lowest energy that is looked at, so no onset is given. But it falls under 1 higher up. Counting only energies below 5 eV, it stays there longest from 0.98 eV, and that stretch ends at 1.80 eV. A clear window, in which it stays under 1 just above the plasmon, is looked for only where the plasmon lies under 5 eV.", "Between 0.5 and 5 eV, a small sphere of it in water absorbs with its most prominent peak at 2.55 eV, where its cross-section for each volume is 44 μm² per μm³ and ε is −3.0 + 5.1i for the polarisation that absorbs most. By 5 eV that cross-section has risen further, to 76. The sphere's plasmon needs ε₁ near −3.5 and a small ε₂.", "From 2.77 eV to 3.03 eV, ε₁ is negative for one polarisation and positive for another, and that is the widest of several such stretches. But to count as hyperbolic it has to be larger in size than ε₂ in both, and no such range is 0.05 eV wide. Within that stretch it comes nearest at 2.84 eV, where ε is 1.5 + 5.1i across c and −2.5 + 8.7i along c."]}, "run_times": {"this_property": ["r²SCAN single point with independent-particle optics (8 atoms, 891 k-points, 34 empty bands, k·p interpolation between the k-points): 21 s on 16 vCPUs (Intel Xeon)."]}}